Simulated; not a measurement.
{"formula": "K3NpMo2O10", "space_group": "P-1", "property": "refractive index and optical absorption", "method": {"name": "r²SCAN by independent particles, moved to HSE06's gap, without excitons, local fields, phonons or spin–orbit coupling", "program": "dft", "known_error": "We have no test on magnets, and in our tests on 54 other crystals with direct gaps over 1.2 eV, it missed the refractive index measured below the gap by 3% on average."}, "notes": ["Spin–orbit coupling, which is left out, splits a partly filled f shell, and may change the gap and this spectrum markedly.", "The onsets share the error of HSE06's gap. We have no test on such magnets, and in our tests on four magnetic dioxides of actinides HSE06 missed the measured gap by 0.3 eV on average.", "The remaining notes are on the crystal's structure and ground state.", "A partly filled 5f shell has several states in r²SCAN, and a calculation can end in one that is up to 0.1 eV per atom above the lowest, with another gap and another ranking of the magnetic orders.", "The ground state's moments on neptunium are the spins alone, without the orbital moments that spin–orbit coupling brings. The real moments on neptunium, and their order, may be quite different, or they may vanish.", "r²SCAN puts the filled 5f levels of neptunium too high and the empty ones too low, so the real gap may be much wider than r²SCAN's, as it was by 1.5 to 2 eV in our tests of three dioxides.", "With spin–orbit coupling a gap in r²SCAN is usually too narrow, so it needn't be nearer the real one than the gap without.", "r²SCAN can choose the wrong magnetic order, or give one to a crystal that really has none."], "caution": "The crystal's structure or ground state is in some doubt; see the notes after the results.", "values": {"refractive_index_at_long_wavelengths": 1.77, "electronic_permittivity": 3.15, "refractive_index_at_589_nm": 1.8, "refractive_index_at_589_nm_by_polarisation": {"at 28° from a": 1.77, "at 35° from c": 1.78, "at 31° from b": 1.85}, "birefringence_at_long_wavelengths": 0.074, "birefringence_at_589_nm": 0.073, "abbe_number": 39, "onset_of_direct_absorption_at_1_per_μm_eV": 3.96, "onset_above_band_gap_eV": 0.0, "onset_of_direct_absorption_at_10_per_μm_eV": 6.32, "direct_absorption_at_589_nm_per_μm": 0, "efficiency_of_an_ideal_solar_cell_0.5_μm_thick_by_direct_absorption_percent": 0.0}, "structure": {"cell": {"a": 7.391, "b": 7.904, "c": 10.303, "alpha": 91.33, "beta": 94.51, "gamma": 109.41}, "sites": [["K", "2i", 0.212, 0.3409, 0.2311], ["K", "2i", 0.268, 0.6218, 0.5954], ["K", "2i", 0.2809, 0.1178, 0.9299], ["Np", "2i", 0.1421, 0.797, 0.2614], ["Mo", "2i", 0.2505, 0.6108, 0.938], ["Mo", "2i", 0.3025, 0.1284, 0.5738], ["O", "2i", 0.0863, 0.383, 0.923], ["O", "2i", 0.0983, 0.5864, 0.3465], ["O", "2i", 0.1725, 0.1927, 0.6936], ["O", "2i", 0.1651, 0.7572, 0.846], ["O", "2i", 0.167, 0.9219, 0.4888], ["O", "2i", 0.1728, 1.0008, 0.171], ["O", "2i", 0.3187, 0.6933, 0.1041], ["O", "2i", 0.3664, 0.2993, 0.4643], ["O", "2i", 0.4615, 0.6143, 0.8717], ["O", "2i", 0.4855, 0.8951, 0.3479]], "relaxed_in": "r²SCAN", "starting_structure": "a calculated one from the Materials Project"}, "ground_state": {"method": "r²SCAN", "program": "dft", "energy_above_hull_meV_per_atom": 0, "magnetic_order": "antiferromagnetic", "kind_of_order_is_decided_in_this_method": false}, "notes_on_the_results": {"notes": ["Every transition is moved up by 2.03 eV, which makes the least direct gap 3.96 eV, as in HSE06. That is also its band gap.", "The transition across r²SCAN's least direct gap, at Γ, is weak: its Kane energy 2|p|²/m is 0.01 eV, as a mean over polarisations. No transition at that point up to 3.0 eV higher has a mean Kane energy of 1 eV.", "Some polarisation reaches 1 per μm at 3.96 eV, and at 4.74 eV all of them do, a spread of 0.78 eV.", "Up to 11 eV, the mean ε₂, smoothed, has peaks of 0.40 at 4.8 eV, 5.1 at 7.3 eV and 4.7 at 10.4 eV.", "The shift exceeds the gap that it corrects, so the strength of the absorption near the edge is uncertain. Where that absorption is strong, the index is uncertain too, even at long wavelengths. In a magnet one shift for all transitions is crude, and those within an ion's own shell, which colour many such crystals, are missing. With Np, spin–orbit coupling could lower the edge by as much as 1.2 eV. If p, d or f levels of Np form a band edge, spin–orbit coupling mixes them, which can brighten a weak or forbidden transition, though not one that parity forbids, and can shrink the spread between polarisations. r²SCAN misplaces the f levels of Np, so the transitions from or to them are unreliable.", "The remaining notes are on the crystal's structure and ground state.", "The magnetic order is undecided, since the lowest states are too close to rank with confidence."]}, "run_times": {"this_property": ["HSE06 single point with band energies, 2 runs (32 atoms, 18 k-points, bands at 5 k-points, spin-polarised): 15 to 45 min each on 32 vCPUs.", "PBEsol+U single point, 2 runs (32 atoms, 6 k-points, spin-polarised): 1.9 to 2.5 min each on 4 vCPUs (Intel Xeon).", "PBEsol+U single point (32 atoms, 6 k-points, spin-polarised): 67 s on 16 vCPUs (Intel Xeon).", "PBEsol+U search for the lowest filling of the orbitals (32 atoms, 6 k-points, spin-polarised, light settings): 11 min on 4 vCPUs (Intel Xeon).", "r²SCAN single point with independent-particle optics (32 atoms, 75 k-points, 156 empty bands, spin-polarised): 67 min on 16 vCPUs (AMD EPYC).", "r²SCAN single point with independent-particle optics (32 atoms, 75 k-points, 1 k-point for the optics, 93 empty bands, spin-polarised): 12 min on 32 vCPUs (Intel Xeon).", "Together these used 57 vCPU-hours."]}}